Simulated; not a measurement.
{"formula": "Sn2O(CN2)", "space_group": "Pccn", "property": "point defect", "of": {"defect": "O vacancy"}, "method": {"name": "DD-RSH-CAM supercell at one k-point, with the atoms held where r²SCAN left them after a search in PBEsol, and corrected for its size", "program": "VASP 6.6.1, with our DFT code for the band gap and the permittivities, and pydefect 0.10.1 for the correction", "known_error": "Seven anion vacancies' levels were 0.2 eV from measured ones on average."}, "notes": ["Charges from +2 to 0 were calculated, in a supercell of 96 atoms whose images lie 11.1 Å apart. There, at one mean-value k-point, away from Γ, VASP relaxed seven defect structures with PBEsol, and then, with r²SCAN, the best at each charge that the defect held. A relaxation stops, often at its first step in the second functional, once it is predicted to gain under 4 meV more in the first or 8 meV in the second, and that gain is counted. One that runs out of steps may have up to 50 meV left. The size correction (after Kumagai and Oba) uses a static permittivity of 12 to 69 by axis.", "VASP then ran DD-RSH-CAM on three of the defect's structures and on the perfect cell, with the atoms held. Those are the states that were stable in r²SCAN or might become so, and the hybrid hasn't tested any other charge. The valence-band top is the perfect cell's highest level, moved by r²SCAN's step from its k-point to the true top, and the gap of 2.5 eV is DD-RSH-CAM's by our DFT code. These values leave out spin–orbit coupling, which hardly changes the ground state's gap. DD-RSH-CAM's share of exact exchange falls from 100% at short range to 18% at long range, which is the inverse of the crystal's electronic permittivity, and is half way between at 0.4 Å.", "In our tests on nine oxides of Zn, Cd or main-group metals, DD-RSH-CAM's gap was always wider than the measured one, by 0.7 eV on average. So this gap may be too wide, and levels may lie nearer one edge or both than is given.", "The remaining notes are on the crystal's structure and ground state.", "The gap in r²SCAN is typically 20 to 30% too narrow, by our tests."], "caution": "Some of these results are doubtful; see the notes after them.", "values": {"host_band_gap_eV": 2.47, "stable_charges": [2, 1, 0], "further_charges_may_be_stable": true, "transition_levels": [{"charges": "+2/+1", "above_valence_band_eV": 0.62, "below_conduction_band_eV": 1.86}, {"charges": "+1/0", "above_valence_band_eV": 0.89, "below_conduction_band_eV": 1.58}]}, "structure": {"cell": {"a": 5.46, "b": 13.506, "c": 5.561}, "sites": [["Sn", "8e", 0.0476, 0.1505, 0.4651], ["C", "4a", 0, 0, 0], ["O", "4c", 0.25, 0.25, 0.2504], ["N", "8e", 0.1231, 0.0665, 0.0874]], "relaxed_in": "r²SCAN", "starting_structure": "a calculated one from the Materials Cloud three-dimensional crystals database, as copied in the data set Massive Atomic Diversity"}, "ground_state": {"method": "r²SCAN", "program": "our DFT code", "energy_above_hull_meV_per_atom": 78, "magnetic_order": "none"}, "notes_on_the_results": {"notes": ["As the Fermi level rises through the gap, the defect's charge goes from +2 to +1, then 0. (+2/+1) lies 0.62 eV above the valence-band top and 1.86 eV below the conduction-band bottom. (+1/0) lies 0.89 eV above the valence-band top and 1.58 eV below the conduction-band bottom. No negative state was found to be stable in the gap.", "Counting from the valence-band top, the study from r²SCAN's energies, in HSE06's gap of 2.0 eV, has (+2/+1) at 0.40 eV; (+1/0) at 0.58 eV. That puts (+2/+1) 1.60 eV and (+1/0) 1.42 eV below HSE06's conduction-band bottom.", "At a charge of +2, its 4 nearest Sn (at first 2.11 to 2.35 Å away) move about 0.3 Å outwards. At a charge of +1, with one unpaired electron and 69% of the atoms' spin on two Sn, its 4 nearest Sn (at first 2.11 to 2.35 Å away) move by up to 0.2 Å outwards and 0.2 Å inwards. At a charge of 0, its 4 nearest Sn (at first 2.11 to 2.35 Å away) move by up to 0.1 Å outwards and 0.3 Å inwards.", "No run was made at a negative charge, since the search stops where PBEsol shows no level of the defect's own for more electrons, so such a state isn't ruled out.", "The study in r²SCAN has these doubts, which the hybrid hasn't tested. With the Fermi level at the conduction-band bottom, N on O's site and a distant vacancy of N together cost 0.7 eV less, so there this vacancy may turn into such a pair."]}, "run_times": {"this_property": ["Our DFT code, r²SCAN DFPT permittivity and Born charges with their ground state (24 atoms, 40 k-points, further k-points of its own for the field's response): 41 s on 16 vCPUs (AMD EPYC).", "Our DFT code, RPA@r²SCAN dielectric matrix at one q-point with its ground state (24 atoms, 2 k-points, 1,711 empty bands, 150 eV screening cutoff): 64 s on 16 vCPUs (AMD EPYC).", "Our DFT code, DD-RSH-CAM single point (24 atoms, 24 k-points): 2.4 min on 16 vCPUs (AMD EPYC).", "Our DFT code, DD-RSH-CAM's screened stand-in single point with band energies (24 atoms, 24 k-points, bands at 3 k-points): 3.5 min on 16 vCPUs (AMD EPYC).", "Our DFT code, r²SCAN single point (24 atoms, 24 k-points): 17 s on 4 vCPUs (AMD EPYC).", "Our DFT code, HSE06 single point with band energies (24 atoms, 24 k-points, bands at 3 k-points): 3.6 min on 16 vCPUs (AMD EPYC).", "Our DFT code, r²SCAN single point with band energies (24 atoms, 64 k-points, bands at 4 k-points): 27 s on 4 vCPUs (AMD EPYC).", "Our DFT code, r²SCAN DFPT Γ-point phonons, permittivity and Born charges with their ground state (24 atoms, 40 k-points, further k-points of its own for the field's response): 1.8 min on 16 vCPUs (AMD EPYC).", "Our DFT code, r²SCAN DFPT Γ-point phonons with their ground state (24 atoms, 168 k-points): 3.5 min on 16 vCPUs (AMD EPYC).", "pydefect, finite-size charge corrections, 8 runs: 3 s each on 4 vCPUs (AMD EPYC), summing to 24 s.", "Its runs, timed or not, include those on the perfect crystal, and the semilocal search for the defect's structures."]}}